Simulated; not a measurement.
{"formula": "Cs2(O2)Br", "space_group": "C2/m", "property": "band gap", "method": {"name": "HSE06, without phonons or spin–orbit coupling", "program": "dft", "known_error": "We have no test on such magnets, and in our tests on 44 magnetic insulators of 3d metals HSE06 missed the measured gap by 0.7 eV on average."}, "notes": ["Whether the gap is direct is judged in the zone of the magnetic cell, which is twice as large as the crystal's primitive cell and folds its bands.", "The remaining notes are on the crystal's structure and ground state.", "r²SCAN+rVV10 can choose the wrong magnetic order, or give one to a crystal that really has none."], "caution": "The crystal's structure or ground state is in some doubt; see the notes after the results.", "structure": {"cell": {"a": 7.748, "b": 5.202, "c": 8.14, "beta": 96.81}, "sites": [["Cs", "4i", 0.3309, 0, 0.7258], ["Br", "2a", 0, 0, 0], ["O", "4h", 0, 0.1277, 0.5]], "relaxed_in": "r²SCAN+rVV10", "starting_structure": "a calculated one from the Alexandria database"}, "values": {"band_gap_eV": 2.74, "gap_type": "direct", "least_direct_gap_eV": 2.74, "sizes_of_the_largest_moments_within_atomic_spheres_μB": {"O": 0.31}}, "ground_state": {"method": "r²SCAN+rVV10", "program": "dft", "energy_above_hull_meV_per_atom": 36, "band_gap_eV": 1.02, "magnetic_order": "antiferromagnetic", "kind_of_order_is_decided_in_this_method": false}, "notes_on_the_results": {"notes": ["The remaining notes are on the crystal's structure and ground state.", "The magnetic order is undecided, since the lowest states are too close to rank with confidence.", "The gap depends on the order: in r²SCAN+rVV10 and on the same k-points, another state, with a net moment of 1.0 μB per formula unit, has a gap that is 0.23 eV narrower."]}, "run_times": {"this_property": ["HSE06 single point with band energies (10 atoms, 36 k-points, bands at 3 k-points, spin-polarised): 26 s on 16 vCPUs (AMD EPYC)."]}}